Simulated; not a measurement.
{"formula": "BaMg2P2", "space_group": "I4/mmm", "property": "spin–orbit splittings at the band edges", "method": {"name": "r²SCAN with spin–orbit coupling", "program": "dft", "known_error": "In our tests on 11 semiconductors with no atom heavier than tellurium, r²SCAN's split-off energies were typically 5% under the measured ones (in Carrier and Wei, arXiv:cond-mat/0403409), while its gaps are usually too narrow, and its spin splittings have had only one test against measurement (Sakano et al., arXiv:1205.3005)."}, "notes": ["The bands, and so the gap, were made self-consistent with spin–orbit coupling, with no atom moved.", "The crystal has an inversion, which with time reversal keeps every level twofold, so no band's spins are split.", "Coordinates of k are in the reciprocal axes of the conventional cell."], "structure": {"cell": {"a": 4.238, "c": 13.441}, "sites": [["Ba", "2a", 0, 0, 0], ["Mg", "4d", 0, 0.5, 0.25], ["P", "4e", 0, 0, 0.3596]], "relaxed_in": "r²SCAN", "starting_structure": "a calculated one from the Alexandria database"}, "values": {"r²SCAN_gap_without_the_coupling_eV": 1.06, "r²SCAN_gap_with_the_coupling_eV": 1.06, "valence_top_at": "near k = (0.22, 0.22, 0)", "conduction_bottom_at": "zone-boundary point k = (0, 0, 1)", "valence_spin_splitting_meV": 0, "valence_spin_splitting_coefficient_α_eV_Å": 0, "conduction_spin_splitting_meV": 0, "conduction_spin_splitting_coefficient_α_eV_Å": 0}, "ground_state": {"method": "r²SCAN", "program": "dft", "energy_above_hull_meV_per_atom": 31, "magnetic_order": "none"}, "notes_on_the_results": {"notes": ["Without the coupling, neither edge is a threefold level that lies clear of the other bands, so no split-off energy is given.", "The remaining notes are on the crystal's structure and ground state.", "The crystal lies 31 meV per atom above another structure of this formula, one from the Materials Project in space group P-3m1.", "At its size, the gap in r²SCAN is typically 20 to 40% too narrow, by our tests, and can be under half the real one."]}, "run_times": {"this_property": ["r²SCAN+SOC single point with band energies (5 atoms, 72 k-points, with a search for the band edges over many further k-points): 4 s on 16 vCPUs (AMD EPYC)."]}}